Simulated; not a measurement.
{"formula": "La2BiN", "space_group": "P4/nmm", "property": "Seebeck coefficient against doping and temperature", "of": {"carriers": "holes"}, "method": {"name": "Boltzmann equation at a constant relaxation time, on r²SCAN's bands with spin–orbit coupling and without rVV10", "program": "The DFT code and BoltzTraP2 26.3.1", "known_error": "In our tests on six undoped semimetals at 300 K, it had the wrong sign in four, and missed the measured coefficients by 9 to 177 μV/K. In later tests with the DFT code on ScAs and WSi₂, whose bands overlap by over 1 eV, it had the right signs, and missed their small coefficients by up to 7 μV/K. Our only test on a doped crystal whose bands overlap by over 0.1 eV in r²SCAN was Cu₃SbSe₄, which is really a semiconductor, and there it missed measured coefficients by up to 340 μV/K. Our checks add no k-points between the lines that a note describes, so a value can occasionally be off by several times what they show, above all where many bands cross near an edge, as in a supercell."}, "notes": ["Each mass is that of one parabolic band with as many holes and the same conductivity or Seebeck coefficient. Those are of the holes alone, and count the undoped crystal's own among them.", "The values without an axis are for grains of all orientations side by side.", "While one sign of carrier conducts, the coefficient depends on how the relaxation time changes with energy, and not on its length. The second set of values has scattering in proportion to the density of states, which in doped crystals missed measurements by more, nearly always falling short, and sometimes had the wrong sign. Among undoped semimetals it had the measured sign in CoSi, NbP, NbAs, TaAs and ScAs, but on r²SCAN's bands not in Fe₂VAl.", "Doping only moves the Fermi level in the static crystal's bands, which is crude at 10²¹ per cm³. Phonon drag and polarons are left out, and whether the crystal can be so doped or so heated isn't calculated."], "caution": "Some of these results are doubtful; see the notes after them.", "values": {"net_doping_per_cm3": [1e+18, 1e+19, 1e+20, 1e+21], "seebeck_coefficient_microvolt_per_K": {"300 K": [-13, -12, 6, 45], "600 K": [-7, -5, 16, 74], "900 K": [1, 3, 22, 92]}, "seebeck_coefficient_with_scattering_by_density_of_states_microvolt_per_K": {"300 K": [-6, -5, 5, 17], "600 K": [-11, -10, -1, 28], "900 K": [-22, -21, -12, 31]}, "seebeck_coefficient_by_axis_microvolt_per_K": {"a": {"300 K": [-37, -36, -23, 53], "600 K": [-43, -41, -21, 81], "900 K": [-39, -38, -18, 91]}, "c": {"300 K": [64, 64, 65, 32], "600 K": [104, 104, 102, 63], "900 K": [135, 134, 131, 92]}}, "conductivity_over_relaxation_time_1e18_per_ohm_m_s": {"300 K": [14, 14, 13, 39], "600 K": [17, 16, 17, 40], "900 K": [21, 21, 21, 40]}, "conductivity_over_relaxation_time_by_axis_1e18_per_ohm_m_s": {"a": {"300 K": [16, 15, 13, 35], "600 K": [19, 19, 17, 36], "900 K": [24, 24, 23, 38]}, "c": {"300 K": [9.6, 9.9, 13, 46], "600 K": [12, 12, 15, 46], "900 K": [15, 15, 17, 46]}}, "undoped_seebeck_coefficient_microvolt_per_K": {"300 K": -13, "600 K": -7, "900 K": 1}, "undoped_seebeck_coefficient_with_scattering_by_density_of_states_microvolt_per_K": {"300 K": -6, "600 K": -11, "900 K": -22}, "undoped_seebeck_coefficient_by_axis_microvolt_per_K": {"a": {"300 K": -37, "600 K": -43, "900 K": -40}, "c": {"300 K": 64, "600 K": 104, "900 K": 135}}, "undoped_conductivity_over_relaxation_time_1e18_per_ohm_m_s": {"300 K": 14, "600 K": 17, "900 K": 21}, "undoped_conductivity_over_relaxation_time_by_axis_1e18_per_ohm_m_s": {"a": {"300 K": 16, "600 K": 19, "900 K": 24}, "c": {"300 K": 9.6, "600 K": 12, "900 K": 15}}, "undoped_carriers_of_each_sign_per_cm3": {"300 K": 9.2e+19, "600 K": 1.4e+20, "900 K": 2e+20}, "fermi_level_below_the_valence_band_top_eV": {"300 K": [0.12, 0.12, 0.15, 0.37], "600 K": [0.12, 0.12, 0.15, 0.36], "900 K": [0.12, 0.12, 0.15, 0.34]}, "conductivity_mass_in_electron_masses": {"300 K": [0.37, 0.38, 0.44, 0.73], "600 K": [0.47, 0.47, 0.51, 0.72], "900 K": [0.56, 0.56, 0.58, 0.73]}, "seebeck_mass_in_electron_masses": {"300 K": [0.51, 0.52, 0.62, 1.5], "600 K": [0.67, 0.68, 0.74, 1.3], "900 K": [0.86, 0.86, 0.91, 1.3]}, "highest_power_factor_over_relaxation_time_1e10_W_per_m_K2_s": {"300 K": 7.7, "600 K": 22, "900 K": 34}, "doping_at_that_power_factor_per_cm3": {"300 K": 1e+21, "600 K": 1e+21, "900 K": 1e+21}, "seebeck_coefficient_at_that_power_factor_microvolt_per_K": {"300 K": 45, "600 K": 74, "900 K": 92}, "overlap_of_these_bands_eV": 0.2}, "structure": {"origin_choice": 2, "cell": {"a": 4.81, "c": 9.498}, "sites": [["La", "2a", 0.75, 0.25, 0], ["La", "2c", 0.25, 0.25, 0.3269], ["Bi", "2c", 0.25, 0.25, 0.6995], ["N", "2c", 0.25, 0.25, 0.0884]], "relaxed_in": "r²SCAN+rVV10", "starting_structure": "a calculated one from the Materials Project"}, "ground_state": {"method": "r²SCAN+rVV10", "program": "dft", "energy_above_hull_meV_per_atom": 0, "magnetic_order": "none"}, "notes_on_the_results": {"notes": ["The undoped crystal's own electrons and holes change the coefficient by 10 μV/K or more up to 10²⁰ per cm³ at 300 K, up to 10²⁰ at 600 K and up to 10²¹ at 900 K, and the second set's often at heavier doping and lower temperature too. Those values, of which some even have their sign reversed, hang on the overlap, and on giving electrons and holes the same relaxation time. r²SCAN can close a real gap.", "The bands have an overlap of 0.20 eV, against an overlap of 0.10 eV without spin–orbit coupling. A narrow gap or an overlap can change much with the method, and these results with it. r²SCAN puts empty f bands too low and filled ones too high, so these results would be unreliable if the narrow f bands of La lay near a band edge, which this calculation doesn't tell.", "Within 0.3 eV of their top, the valence bands have maxima at a point near k = (0.04, 0.04, 0) (one valley) and at Z (one valley, 0.09 eV lower). Here k is in the reciprocal axes of the conventional cell. Valleys with a barrier of under 15 meV between them count as one. Where two bands cross, the interpolation can make the crossing look like a valley.", "The sums count the calculated bands' states within 1.2 eV of the band edges, with BoltzTraP2's limit on the Fermi function's argument (fd._FD_XMAX) set to 60. For the second set, our script finds the mean squared velocity at each energy in bins of 0.005 meV, on up to eight randomly shifted k-meshes.", "BoltzTraP2 interpolated the bands from 709 k-points that symmetry leaves distinct, and misses further points near the edges by about 1 meV. The crystal's lattice planes lie up to 9.5 Å apart, so each k-point near a band edge was put on a line of 12 across the zone, at right angles to those planes. As a check, the sums were repeated with lines of half as many, and with a Fourier series that is smoother from one line to the next, and on a coarser mesh of the interpolated bands, each time with other random shifts. That changes the given tables of Seebeck coefficients and conductivities by 3% or less, with a coefficient's size taken as at least 86 μV/K and at most 500.", "If the real crystal has a gap, even HSE06 may leave it too narrow or closed, since the structure was relaxed without one, which can move the bonds that set it.", "The undoped values hang on the overlap, and the coefficient above all on the assumption that electrons and holes have the same relaxation time. At 900 K the two sets disagree even in its sign, so the bands alone don't settle it.", "The highest power factor is sought among the dopings of 10¹⁷ to 10²¹ per cm³ that give the coefficient the carriers' own sign, and leave the Fermi level within 0.5 eV of the overlap. At 300, 600 and 900 K it is still rising at one of those limits. At 300, 600 and 900 K its coefficient is under 100 μV/K in size, so the carriers' own conduction of heat would leave a poor thermoelectric.", "The remaining notes are on the crystal's structure and ground state.", "The ground state's bands, in r²SCAN+rVV10, touch or overlap only slightly, and that functional can close a real gap.", "Spin–orbit coupling takes the ground state's density of states at the Fermi level from 0.06 to 0.10 per eV per atom."]}, "run_times": {"this_property": ["r²SCAN single point, 2 runs (8 atoms): 9 s (75 k-points) and 12 s (400 k-points) on 4 vCPUs (AMD EPYC).", "r²SCAN single point with band energies, 2 runs (8 atoms, 192 k-points): 7 s (bands at 121 k-points) and 19 s (bands at 327 k-points) on 16 vCPUs (AMD EPYC).", "r²SCAN single point with band energies (8 atoms, 192 k-points, bands at 13 k-points): 14 s on 4 vCPUs (AMD EPYC).", "r²SCAN+SOC single point with band energies, 4 runs (8 atoms, 216 k-points): from 15 s (bands at 30 k-points) to 44 s (bands at 180 k-points) on 16 vCPUs (AMD EPYC), summing to 2.0 min.", "r²SCAN+SOC single point with band energies, 2 runs (8 atoms, 216 k-points): 4.3 min (bands at 163 k-points) and 5.3 min (bands at 164 k-points) on 4 vCPUs (Intel Xeon).", "BoltzTraP2, band interpolation and Boltzmann transport, 4 runs (8 atoms, 7 bands): from 13 s to 27 s (both of those: 709 irreducible k-points) on 4 vCPUs (AMD EPYC), summing to 81 s.", "BoltzTraP2, band interpolation and search for valleys (8 atoms, 7 bands, 388 irreducible k-points): 10 s on 4 vCPUs (AMD EPYC).", "Together these used 87 vCPU-minutes."]}}